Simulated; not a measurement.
{"formula": "TlBaScF6", "space_group": "P312", "property": "refractive index and optical absorption", "method": {"name": "r²SCAN by independent particles, moved to HSE06's gap, without excitons, local fields, phonons or spin–orbit coupling", "program": "dft", "known_error": "In our tests on 54 crystals with direct gaps over 1.2 eV, it missed the refractive index measured below the gap by 3% on average, while Abbe numbers were about a quarter too high, and absorption near the edge was often only half the measured."}, "notes": ["If p, d or f levels of Tl form a band edge, spin–orbit coupling mixes them, which can shrink the spread between polarisations.", "The onsets share the error of HSE06's gap. In our tests on ten halides of Tl or Pb, HSE06 without spin–orbit coupling missed the measured gap by 0.3 eV on average, either way.", "In our tests on five halides of Tl or Pb, HSE06's gap with the coupling was 0.4 to 1.0 eV narrower than the measured one.", "The remaining notes are on the crystal's structure and ground state.", "The gap of a halide in r²SCAN is typically 25 to 35% too narrow, by our tests.", "With spin–orbit coupling a gap in r²SCAN is usually too narrow, so it needn't be nearer the real one than the gap without."], "caution": "Some of these results are doubtful; see the notes after them.", "values": {"refractive_index_at_long_wavelengths": 1.58, "electronic_permittivity": 2.48, "refractive_index_at_589_nm": 1.6, "refractive_index_at_589_nm_by_polarisation": {"across c": 1.6, "along c": 1.58}, "birefringence_at_long_wavelengths": 0.019, "birefringence_at_589_nm": 0.018, "abbe_number": 43, "onset_of_direct_absorption_at_1_per_μm_eV": 5.74, "onset_above_band_gap_eV": 0.15, "onset_of_direct_absorption_at_10_per_μm_eV": 5.85, "direct_absorption_at_589_nm_per_μm": 0, "efficiency_of_an_ideal_solar_cell_0.5_μm_thick_by_direct_absorption_percent": 0.0}, "structure": {"cell": {"a": 6.236, "c": 5.212}, "sites": [["Tl", "1a", 0, 0, 0], ["Ba", "1d", "1/3", "2/3", 0.5], ["Sc", "1e", "2/3", "1/3", 0], ["F", "6l", 0.4142, 0.0516, 0.7788]], "relaxed_in": "r²SCAN", "starting_structure": "a calculated one from the Alexandria database"}, "ground_state": {"method": "r²SCAN", "program": "dft", "energy_above_hull_meV_per_atom": 98, "magnetic_order": "none"}, "notes_on_the_results": {"notes": ["Every transition is moved up by 0.80 eV, which makes the least direct gap 5.74 eV, as in HSE06. The band gap in HSE06 is 5.59 eV, and without phonons nothing is absorbed between the two.", "The transition across r²SCAN's least direct gap, at A, is allowed: its Kane energy 2|p|²/m is 1.56 eV, as a mean over polarisations (0.00 across c and 4.7 along c).", "Some polarisation reaches 1 per μm at 5.74 eV, and at 6.64 eV all of them do, a spread of 0.90 eV. By axis, it is first reached at 6.64 eV across c and 5.74 eV along c.", "Up to 13 eV, the mean ε₂, smoothed by 0.1 eV, has 5 peaks, of which the lowest in energy and the most prominent are 1.1 at 6.0 eV, 2.6 at 7.8 eV, 4.0 at 9.2 eV and 3.3 at 11.2 eV.", "Spin–orbit coupling, which is left out, narrows the least direct gap by 0.17 eV, and may move the onsets by as much."]}, "run_times": {"this_property": ["HSE06 single point with band energies (9 atoms, 36 k-points, bands at 3 k-points): 42 s on 16 vCPUs (Intel Xeon).", "r²SCAN single point with independent-particle optics (9 atoms, 96 k-points, 83 bands, k·p interpolation between the k-points): 42 s on 4 vCPUs (Intel Xeon).", "r²SCAN single point with independent-particle optics (9 atoms, 96 k-points, 1 k-point for the optics, 31 empty bands): 14 s on 4 vCPUs (Intel Xeon).", "Together these used 15 vCPU-minutes."]}}